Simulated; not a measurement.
{"formula": "C14H10Cl2Fe2O4Si", "space_group": "C2/c", "property": "spin–orbit splittings at the band edges", "method": {"name": "r²SCAN with spin–orbit coupling", "program": "dft", "known_error": "In our tests on 11 semiconductors with no atom heavier than tellurium, r²SCAN's split-off energies were typically 5% under the measured ones (in Carrier and Wei, arXiv:cond-mat/0403409), while its gaps are usually too narrow, and its spin splittings have had only one test against measurement (Sakano et al., arXiv:1205.3005)."}, "notes": ["The bands, and so the gap, were made self-consistent with spin–orbit coupling, with no atom moved.", "The crystal has an inversion, which with time reversal keeps every level twofold, so no band's spins are split.", "Coordinates of k are in the reciprocal axes of the conventional cell.", "The remaining notes are on the crystal's structure and ground state.", "In a crystal of molecules, the gap in r²SCAN+rVV10 was typically 35 to 45% narrower than by G₀W₀ in our tests."], "values": {"r²SCAN_gap_without_the_coupling_eV": 3.4, "r²SCAN_gap_with_the_coupling_eV": 3.4, "valence_top_at": "near k = (0.13, 0.54, 0)", "conduction_bottom_at": "Γ", "valence_spin_splitting_meV": 0, "valence_spin_splitting_coefficient_α_eV_Å": 0, "conduction_spin_splitting_meV": 0, "conduction_spin_splitting_coefficient_α_eV_Å": 0}, "structure": {"cell": {"a": 18.691, "b": 7.435, "c": 13.33, "beta": 120.97}, "sites": [["Fe", "8f", 0.1235, 0.2433, 0.3056], ["H", "8f", 0.0109, 0.1944, 0.0578], ["H", "8f", 0.039, 0.0879, 0.7017], ["H", "8f", 0.1558, 0.3568, 0.1279], ["H", "8f", 0.2031, 0.0983, 0.86], ["H", "8f", 0.2233, 0.3239, 0.6861], ["Si", "4e", 0, 0.387, 0.25], ["C", "8f", 0.0701, 0.1536, 0.1313], ["C", "8f", 0.085, 0.0053, 0.2068], ["C", "8f", 0.1273, 0.1792, 0.4326], ["C", "8f", 0.1475, 0.2389, 0.1679], ["C", "8f", 0.1714, 0.4483, 0.3616], ["C", "8f", 0.1727, -0.0022, 0.2896], ["C", "8f", 0.2113, 0.1417, 0.2657], ["O", "8f", 0.1317, 0.135, 0.5186], ["O", "8f", 0.2051, 0.4171, 0.9], ["Cl", "8f", 0.0184, 0.427, 0.884]], "relaxed_in": "r²SCAN+rVV10", "starting_structure": "a measured one from the Crystallography Open Database"}, "ground_state": {"method": "r²SCAN+rVV10", "program": "dft", "energy_above_hull_meV_per_atom": 330, "magnetic_order": "none"}, "notes_on_the_results": {"notes": ["Without the coupling, neither edge is a threefold level that lies clear of the other bands, so no split-off energy is given."]}, "run_times": {"this_property": ["r²SCAN single point, 2 runs (66 atoms): 7 s (12 k-points) and 41 s (60 k-points) on 16 vCPUs (Intel Xeon).", "r²SCAN single point with band energies, 2 runs (66 atoms, 12 k-points): 21 s (bands at 28 k-points) and 42 s (bands at 51 k-points) on 16 vCPUs (Intel Xeon).", "r²SCAN+SOC single point with band energies (66 atoms, 12 k-points, with a search for the band edges over many further k-points): 29 s on 16 vCPUs (AMD EPYC).", "Together these used 37 vCPU-minutes."]}}